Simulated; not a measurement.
{"formula": "Hg3(SeO4)(TeO3)2", "space_group": "P2_1", "property": "electric field gradients and quadrupole couplings", "method": {"name": "r²SCAN+rVV10", "program": "dft", "known_error": "These runs use's own PAW data, which differ from the ground state's."}, "notes": ["The gradients are for atoms at rest. Vzz is the tensor's principal value of largest size. A coupling is the size of eQVzz/h, for the isotope's tabulated quadrupole moment Q (Stone, IAEA, INDC(NDS)-0833, 2021). A site's number counts its element's sites in the structure's order.", "Spin–orbit coupling is left out, which can move the gradients at and beside Hg and Te. In our tests it moved some heavy elements' by next to nothing, and Bi's in Bi₂Se₃ by over half.", "The remaining notes are on the crystal's structure and ground state.", "The gap in r²SCAN+rVV10 is typically 20 to 30% too narrow, by our tests."], "caution": "Some of these results are doubtful; see the notes after them.", "values": {"sites": {"Hg1": {"Vzz_1e21_V_per_m2": -10.3, "asymmetry": 0.87, "Vzz_axis": "towards a neighbouring O", "isotope": "201Hg", "quadrupole_coupling_size_MHz": 96.7, "highest_NQR_line_MHz": 54.1}, "Hg2": {"Vzz_1e21_V_per_m2": -16.1, "asymmetry": 0.99, "isotope": "201Hg", "quadrupole_coupling_size_MHz": 150, "highest_NQR_line_MHz": 86.7}, "Hg3": {"Vzz_1e21_V_per_m2": -44.5, "asymmetry": 0.43, "Vzz_axis": "towards a neighbouring O", "isotope": "201Hg", "quadrupole_coupling_size_MHz": 417, "highest_NQR_line_MHz": 215}, "Te1": {"Vzz_1e21_V_per_m2": -47.2, "asymmetry": 0.15}, "Te2": {"Vzz_1e21_V_per_m2": -46.8, "asymmetry": 0.1}, "Se": {"Vzz_1e21_V_per_m2": 1.15, "asymmetry": 0.68}, "O1": {"Vzz_1e21_V_per_m2": 10.1, "asymmetry": 0.98, "isotope": "17O", "quadrupole_coupling_size_MHz": 6.25, "highest_NQR_line_MHz": 1.66}, "O2": {"Vzz_1e21_V_per_m2": -10.6, "asymmetry": 0.93, "isotope": "17O", "quadrupole_coupling_size_MHz": 6.59, "highest_NQR_line_MHz": 1.76}, "O3": {"Vzz_1e21_V_per_m2": 8.46, "asymmetry": 0.94, "isotope": "17O", "quadrupole_coupling_size_MHz": 5.24, "highest_NQR_line_MHz": 1.4}, "O4": {"Vzz_1e21_V_per_m2": 9.37, "asymmetry": 0.91, "isotope": "17O", "quadrupole_coupling_size_MHz": 5.8, "highest_NQR_line_MHz": 1.56}, "O5": {"Vzz_1e21_V_per_m2": 16.8, "asymmetry": 0.05, "isotope": "17O", "quadrupole_coupling_size_MHz": 10.4, "highest_NQR_line_MHz": 3.12}, "O6": {"Vzz_1e21_V_per_m2": 12.7, "asymmetry": 0.52, "isotope": "17O", "quadrupole_coupling_size_MHz": 7.88, "highest_NQR_line_MHz": 2.26}, "O7": {"Vzz_1e21_V_per_m2": 17.3, "asymmetry": 0.05, "isotope": "17O", "quadrupole_coupling_size_MHz": 10.7, "highest_NQR_line_MHz": 3.21}, "O8": {"Vzz_1e21_V_per_m2": 13.8, "asymmetry": 0.26, "isotope": "17O", "quadrupole_coupling_size_MHz": 8.54, "highest_NQR_line_MHz": 2.53}, "O9": {"Vzz_1e21_V_per_m2": 16.5, "asymmetry": 0.01, "isotope": "17O", "quadrupole_coupling_size_MHz": 10.2, "highest_NQR_line_MHz": 3.06}, "O10": {"Vzz_1e21_V_per_m2": 16.7, "asymmetry": 0.09, "isotope": "17O", "quadrupole_coupling_size_MHz": 10.3, "highest_NQR_line_MHz": 3.09}}}, "structure": {"cell": {"a": 8.344, "b": 5.428, "c": 11.231, "beta": 109.59}, "sites": [["Hg", "2a", 0.0081, -0.0049, 0.3709], ["Hg", "2a", 0.0113, 0.026, 0.8858], ["Hg", "2a", 0.3051, 1, 0.6989], ["Te", "2a", 0.2786, 0.4853, 0.4456], ["Te", "2a", 0.3041, 0.5286, 0.9465], ["Se", "2a", 0.3513, 1.0073, 0.2154], ["O", "2a", 0.086, 0.3758, 0.3123], ["O", "2a", 0.1209, 0.6634, 0.9868], ["O", "2a", 0.147, 0.6878, 0.5161], ["O", "2a", 0.1637, 0.3323, 0.8097], ["O", "2a", 0.2235, 0.8368, 0.2676], ["O", "2a", 0.2623, 0.1907, 0.5314], ["O", "2a", 0.243, 0.1867, 0.0978], ["O", "2a", 0.3217, 0.8235, 0.8638], ["O", "2a", 0.4689, 0.1809, 0.334], ["O", "2a", 0.4761, 0.8221, 0.1689]], "relaxed_in": "r²SCAN+rVV10", "starting_structure": "a calculated one from the Materials Project"}, "ground_state": {"method": "r²SCAN+rVV10", "program": "dft", "energy_above_hull_meV_per_atom": 40, "magnetic_order": "none"}, "notes_on_the_results": {"notes": ["We haven't compared a gradient at Hg1, Hg2 and Hg3 with measurement, so the known error doesn't cover it.", "Where the asymmetry is near 1, Vzz's sign and axis say little."]}, "run_times": {"this_property": ["r²SCAN+rVV10 single point with electric field gradients (32 atoms, 96 k-points): 2.0 min on 4 vCPUs (Intel Xeon)."]}}